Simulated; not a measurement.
{"formula": "MnRh5Ir2", "space_group": "I4/mmm", "property": "Mössbauer parameters", "of": {"nucleus": "193Ir"}, "method": {"name": "r²SCAN", "program": "dft", "known_error": "These runs use the DFT code's usual PAW data, as the ground state did."}, "notes": ["The hyperfine field rests on the calculated magnetic order, leaves out its orbital and dipolar parts, which can be as large, and isn't given as a value. It has hardly been tested at this nucleus, and may be several times off.", "Spin–orbit coupling is left out, which can move the gradients at and beside Ir. In our tests it moved some heavy elements' by next to nothing, and Bi's in Bi₂Se₃ by over half.", "The gradients are those of the magnetic state, whose order, uneven filling of the orbitals or slight distortion can give a site a gradient or an asymmetry that the structure's symmetry forbids.", "The remaining notes are on the crystal's structure and ground state.", "r²SCAN can give a metal moments that are too large, or that the real one lacks, and can choose the wrong order."], "caution": "Some of these results are doubtful; see the notes after them.", "values": {"sites": {"Ir": {"isomer_shift_mm_per_s": 0.61, "quadrupole_splitting_mm_per_s": 0.07, "contact_hyperfine_field_T": null}}}, "structure": {"cell": {"a": 3.804, "c": 15.339}, "sites": [["Mn", "2a", 0, 0, 0], ["Rh", "2b", 0, 0, 0.5], ["Rh", "8g", 0, 0.5, 0.1266], ["Ir", "4e", 0, 0, 0.2508]], "relaxed_in": "r²SCAN", "starting_structure": "a calculated one from the Alexandria database"}, "ground_state": {"method": "r²SCAN", "program": "dft", "energy_above_hull_meV_per_atom": 14, "magnetic_order": "ferromagnetic"}, "notes_on_the_results": {"notes": ["The parameters are for atoms at rest. Velocities are for the γ ray of 73 keV. The splitting has the sign of eQVzz, for the ground level's tabulated quadrupole moment Q of +751 mb (Stone, IAEA, INDC(NDS)-0833, 2021).", "At Ir, a coarser mesh of k-points changes the quadrupole splitting by 0.04 mm/s.", "So its gradient, in 10²¹ V/m², isn't given as a value: Vzz = +0.43 along c and η = 0.", "At Ir the calculation gives a contact hyperfine field of −6.9 T, counted as positive along the crystal's net spin moment.", "By Löwdin's projections in the DFT code, Ir's d orbitals hold 7.83 electrons, and dxy + dx²−y² − (dxz + dyz)/2 − dz² is −0.03, with z along the axis of Vzz. These counts move charge from anions to cations, so they compare only between sites with like neighbours, and to about 0.03 electron. A positive imbalance makes Vzz more positive, but uneven p orbitals, which aren't counted, often outweigh it.", "The isomer shift is against Ir metal, from the density at the nucleus by a straight line that is fitted to the measured shifts of 7 sites. So few sites make the known error itself unsure, and five of them are complex ions, which we calculated in salts of our own choice."]}, "run_times": {"this_property": ["r²SCAN single point with electric field gradients (8 atoms, 3,888 k-points, spin-polarised): 79 s on 16 vCPUs (Intel Xeon).", "r²SCAN single point with electric field gradients on a coarser k-mesh as a check (8 atoms, 1,728 k-points, spin-polarised): 2.9 min on 4 vCPUs (Intel Xeon).", "r²SCAN single point (8 atoms, 784 k-points, spin-polarised): 80 s on 4 vCPUs (AMD EPYC).", "Together these used 38 vCPU-minutes."]}}